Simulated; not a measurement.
{"formula": "K2MgH4", "space_group": "I4/mmm", "property": "point defect", "of": {"defect": "H vacancy", "site": ["H", "4e", 0, 0, 0.1479]}, "method": {"name": "r²SCAN supercell at one k-point, searched from several starting structures in PBEsol, corrected for its size, and set against HSE06's band edges", "program": "VASP 6.6.1, with our DFT code for the band edges and the permittivity, and pydefect 0.10.1 for the correction", "known_error": "Seven anion vacancies' levels were 0.6 eV from measured ones on average; formation energies were 0.5 eV off for Schottky and Frenkel pairs, nearly all in halides, and a like calculation of neutral oxygen vacancies was 0.8 eV off."}, "notes": ["The remaining notes are on the crystal's structure and ground state.", "The gap in r²SCAN is typically 20 to 30% too narrow, by our tests."], "caution": "Some of these results are doubtful; see the notes after them.", "structure": {"cell": {"a": 4.009, "c": 13.529}, "sites": [["K", "4e", 0, 0, 0.3558], ["Mg", "2a", 0, 0, 0], ["H", "4c", 0, 0.5, 0], ["H", "4e", 0, 0, 0.1479]], "relaxed_in": "r²SCAN", "starting_structure": "a measured one, of the deuterated compound, from the Crystallography Open Database"}, "values": {"host_band_gap_eV": 4.51, "stable_charges": [1, 0, -1], "transition_levels": [{"charges": "+1/0", "above_valence_band_eV": 2.7, "below_conduction_band_eV": 1.82}, {"charges": "0/-1", "above_valence_band_eV": 4.16, "below_conduction_band_eV": 0.35}], "formation_energy_with_fermi_level_at_valence_band_top_eV": {"+1": -1.99, "0": 0.71, "-1": 4.87}, "formation_energy_with_fermi_level_in_mid_gap_eV": 0.27, "growth_for_these_energies": {"chemical_potentials_from_elements_at_0_K_eV": {"H": -0.62}, "in_equilibrium_with": ["elemental K", "elemental Mg"]}, "unpaired_electrons": {"+1": 0, "0": 1, "-1": 0}, "capture_of_a_carrier": {"charge_before": 0, "captures": "hole", "zero_phonon_line_eV": 2.7, "relaxation_energy_eV": 0.77, "mean_phonon_energy_meV": 93, "huang_rhys_factor": 8.3, "classical_barrier_to_nonradiative_capture_eV": 1.19, "emission_peak_if_radiative_eV": 1.92, "emission_width_at_300_K_eV": 0.65}}, "ground_state": {"method": "r²SCAN", "program": "our DFT code", "energy_above_hull_meV_per_atom": 0, "magnetic_order": "none"}, "notes_on_the_results": {"notes": ["Charges from +1 to −1 were calculated, in a supercell of 63 atoms whose images lie 10.9 Å apart. There, at one mean-value k-point, away from Γ, VASP relaxed six defect structures with PBEsol, and then, with r²SCAN, the best at each charge that the defect held. A relaxation stops, often at its first step in the second functional, once it is predicted to gain under 4 meV more in the first or 8 meV in the second, and that gain is counted. One that runs out of steps may have up to 50 meV left. The size correction (after Kumagai and Oba) uses a static permittivity of 6.4 to 7.6 by axis. Of two sites it is on the one that is lowest at a charge of +1, by 0.10 eV in PBEsol. Its other charges were started only there, and on another site its levels may differ.", "Aligned by the mean electrostatic potential, HSE06's valence-band top lies 0.38 eV below r²SCAN's, and its conduction-band bottom 0.13 eV above r²SCAN's, whose gap is 4.00 eV with the supercell's settings. Unless it is said below, a deep level stays put while those edges move, so its depth changes by that edge's shift.", "At a charge of +1, its nearest Mg (at first 2.00 Å away) moves about 0.3 Å outwards. At a charge of 0, with one unpaired electron and 80% of the atoms' spin on five K and one Mg, its nearest Mg (at first 2.00 Å away) moves about 0.1 Å outwards. At a charge of −1, its nearest Mg (at first 2.00 Å away) moves about 0.15 Å inwards.", "By these energies the crystal can't form from H₂ at 1000 K and 1 bar (−0.71 eV for H), so the growth that needs the least of that gas is taken, whether or not it is the best.", "At a charge of 0 the defect can capture a hole from the valence-band top, which frees 2.70 eV. The atoms then move, by 1.8 amu^½ Å in mass-weighted distance, and give 0.77 eV to phonons, so the emission peaks at 1.92 eV. Of that relaxation, 0.37 eV is the correction for the cell's size, mostly for the ions' polarisation beyond it. The motion and its forces are only those within the cell. By the forces that set off that motion, the phonons' mean energy is 93 meV, and so the Huang–Rhys factor is 8.3. That makes the band 0.63 eV wide at half its height in the cold, and 0.65 eV at 300 K. The two states' parabolas cross 1.2 eV up, which is the classical barrier to capture without light. Any error in HSE06's gap passes into these energies. Stiff modes rule the phonons' mean energy, so the Huang–Rhys factor is a lower bound. The hole is taken from its band's edge, though by this method it first traps itself in this crystal, by 0.43 eV, which would lower the zero-phonon line by as much. In our tests in GaN, this method's emission peaks were 0.15 to 0.9 eV too low.", "With the Fermi level less than 1.99 eV above the valence-band top its energy is below zero, so it would form until it had pushed the Fermi level back.", "HSE06 often makes so wide a gap too narrow, by a few tenths of an eV or, in the widest, by over 2 eV, so levels may lie further from one edge or both than is given, and one just inside the true gap may be missed. The edges' error also passes into the formation energies of charged states, and of those with a shallow or localised carrier."]}, "run_times": {"this_property": ["Our DFT code, r²SCAN single point (7 atoms, 100 k-points): 4 s on 4 vCPUs (AMD EPYC).", "Our DFT code, HSE06 single point with band energies (7 atoms, 75 k-points, bands at 5 k-points): 17 s on 16 vCPUs (AMD EPYC).", "Our DFT code, r²SCAN single point with band energies (7 atoms, 147 k-points, bands at 4 k-points): 4 s on 4 vCPUs (AMD EPYC).", "Our DFT code, r²SCAN DFPT Γ-point phonons, permittivity and Born charges with their ground state (7 atoms, 100 k-points, further k-points of its own for the field's response): 17 s on 4 vCPUs (AMD EPYC).", "pydefect, finite-size charge corrections, 7 runs: 2 s each on 4 vCPUs, summing to 14 s.", "Its runs, timed or not, include those on the perfect crystal, and any on an element, but not those behind its hull of competing phases."]}}